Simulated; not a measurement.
{"formula": "Tl2InPaS4", "space_group": "P2/m", "property": "orbital make-up of the electronic states", "method": {"name": "r²SCAN+rVV10, with Löwdin's projections of the states", "program": "our DFT code", "known_error": "In our tests on 61 crystals, our DFT code and VASP agreed within 0.05 eV on a centre and 1 point on a share nine times in ten, but another choice of orbitals often changes a share by 10 to 60% of itself, and typically moves a centre by 0.1 eV, or by 0.3 for an early metal's d and 0.7 for a metal's p."}, "notes": ["Our DFT code projects the states on free atoms' orbitals, made orthogonal by Löwdin's method, and our own script averages over energy, so counts and shares are approximate.", "A shell's centre is the mean energy of the middle 80% of its filled states, over all its element's atoms, and its marks are the means around their 10% and 90% points. Its count includes its share of the bonds, so a formally empty shell has one too.", "Energies are from the valence-band top, and states are counted down to −12 eV, or −17 for Tl 6s, Tl 6p, In 5s, In 5p, Pa 6d and S 3p. A shell may have gaps between its marks, so its centre is a mean and needn't be a level. Weight in a distant band can pull a mark far out, and the centre too.", "In reality the 5f states of Pa are much changed by spin–orbit coupling and by correlation, which are left out, so their figures are only a rough guide.", "The shares of the highest filled and the lowest empty state are means over any states that are degenerate with them. Those within 0.3 eV can differ, since a flatter band nearby can outweigh that state.", "The rest of the states lies in shells that aren't named, such as most elements' outer s, or in no orbital, as between the atoms. Most metals' empty p shells aren't projected on, so their neighbours' counts and shares take in part of that weight.", "The d shell of Pa is wide enough to take in part of the neighbours' states, so its weight in the filled states can be too high.", "These states are calculated without spin–orbit coupling, which would split In 5p and Tl 6p, and could mix or swap the make-up of the band edges.", "The remaining notes are on the crystal's structure and ground state.", "Few compounds of Pa have been made, so a missing competing phase is likelier than usual."], "caution": "The crystal's structure or ground state is in some doubt; see the notes after the results.", "values": {"filled_shells": {"Tl 6s": {"electrons_per_atom": 1.9, "centre_eV": -5.4, "lower_mark_eV": -6.9, "upper_mark_eV": -1.8}, "Tl 6p": {"electrons_per_atom": 0.9, "centre_eV": null, "lower_mark_eV": null, "upper_mark_eV": -2.3}, "In 5s": {"electrons_per_atom": 1.8, "centre_eV": -2.96, "lower_mark_eV": -6.2, "upper_mark_eV": -0.4}, "In 5p": {"electrons_per_atom": 1.1, "centre_eV": null, "lower_mark_eV": null, "upper_mark_eV": -2.4}, "Pa 6d": {"electrons_per_atom": 2.7, "centre_eV": null, "lower_mark_eV": null, "upper_mark_eV": -1.7}, "Pa 5f": {"electrons_per_atom": 1.6, "centre_eV": -2.32, "lower_mark_eV": -4.1, "upper_mark_eV": -0.5}, "S 3p": {"electrons_per_atom": 4.4, "centre_eV": -3.34, "lower_mark_eV": -5.3, "upper_mark_eV": -2.0}}, "shares_within_0.3_eV_of_the_valence_band_top_percent": {"In 5s": 33, "Pa 5f": 25, "S 3p": 23, "Pa 6d": 7, "Tl 6s": 5, "Tl 6p": 2, "the rest": 4}, "shares_within_0.3_eV_of_the_conduction_band_bottom_percent": {"Pa 5f": 83, "Tl 6p": 8, "Pa 6d": 5, "S 3p": 1, "In 5p": 1, "the rest": 2}, "shares_of_the_highest_filled_state_percent": {"Pa 5f": 47, "In 5s": 24, "S 3p": 20, "Tl 6s": 4, "Tl 6p": 1, "the rest": 4}, "shares_of_the_lowest_empty_state_percent": {"Pa 5f": 72, "Tl 6p": 18, "Pa 6d": 4, "In 5p": 2, "S 3p": 1, "the rest": 2}}, "structure": {"cell": {"a": 7.512, "b": 4.089, "c": 7.522, "beta": 107.66}, "sites": [["Tl", "1a", 0, 0, 0], ["Tl", "1e", 0.5, 0.5, 0], ["In", "1f", 0, 0.5, 0.5], ["Pa", "1g", 0.5, 0, 0.5], ["S", "2m", 0.28, 0, 0.7016], ["S", "2n", 0.2915, 0.5, 0.3]], "relaxed_in": "r²SCAN+rVV10", "starting_structure": "a calculated one from the Alexandria database"}, "ground_state": {"method": "r²SCAN+rVV10", "program": "our DFT code", "energy_above_hull_meV_per_atom": 81, "magnetic_order": "none", "kind_of_order_is_decided_in_this_method": false}, "notes_on_the_results": {"notes": ["Part of Tl 6p lies far down, among the s bands, which pull its lower mark down to −13.0 eV, and can pull its centre too, which comes out at −5.16 eV, so neither is given as a value.", "Part of In 5p lies far down, among the s bands, which pull its lower mark down to −13.0 eV, and can pull its centre too, which comes out at −5.40 eV, so neither is given as a value.", "Part of Pa 6d lies far down, among the s bands, which pull its lower mark down to −13.3 eV, and can pull its centre too, which comes out at −5.49 eV, so neither is given as a value.", "The remaining notes are on the crystal's structure and ground state.", "A rougher run with a net moment of 1 μB held in the primitive cell lay 12.9 meV per atom lower, so a state with moments probably lies lower.", "In r²SCAN+rVV10, a gap as narrow as this crystal's is often half the real one, or less.", "Spin–orbit coupling takes the ground state's density of states at the Fermi level from 0.00 to 0.23 per eV per atom."]}, "run_times": {"this_property": ["Our DFT code, r²SCAN+rVV10 single point with density of states (8 atoms, 112 k-points, 896-point k-mesh for the density of states): 47 s on 16 vCPUs (Intel Xeon)."]}}